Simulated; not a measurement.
{"step": "Al(CH3)2ClI* + ScI2* → Al(CH3)ClI* + Sc(CH3)I2*", "face": "Al₃Sc(111)", "about": "Part of a network of reactions for the thermal atomic layer deposition of Al3Sc on itself. The slab was cut from the crystal at rev-vdW-DF2's lattice (a = 4.094 Å), and is 7.3 Å thick, with its lowest 50% of atoms held and Al and Sc outermost. In rev-vdW-DF2 it had the lowest surface energy of 9 endings of 5 low-index faces that aren't polar, each in its smallest cell, at chemical potentials midway between those of the film's equilibria with its two neighbouring solids. In rev-vdW-DF2's tests of this slab with Cl, CO and an adatom, a finer k-mesh than the energies' moved an energy of adsorption by up to 0.03 eV (2.3%), a wider cell (where the site was the same) by 0.04 eV (2.8%), and more held layers by 0.11 eV (7.6%), where the percentages are of those energies' mean size.", "method": "Plane-wave PAW DFT in our DFT code. rev-vdW-DF2 made the structures and vibrations, from starts that learned potentials proposed, and r²SCAN+rVV10, optB88-vdW and RPBE are single points on those structures. optB88-vdW is close kin to rev-vdW-DF2, so their agreement shows little, and RPBE has no dispersion, so it binds large fragments too weakly. A star marks what is adsorbed. Each fragment is alone in its cell on a clean face, where a film that grows is crowded and rough. Energies are electronic, with no zero-point energy unless they say so. The slab is Al48Sc16, with its lowest 32 atoms held, in a cell of 1.16 nm² by 27.5 Å, with a dipole correction. Its k-mesh is 2×2 shifted for structures and 3×3 shifted for energies, which are extrapolated from a Gaussian smearing of 0.2 eV. Each energy had a search for lower electronic states. rev-vdW-DF2's also tested for a magnet, and the other methods have spin only where it found one. Wavenumbers are with the slab held still, so by the reduced mass the stretch of a bond to one of its atoms is too low, by up to about half where that atom is much the lighter. Reactants and products are each at their lowest found, and apart, from runs that aren't among those timed here. Atoms count as bonded within 1.22 times the sum of their covalent radii plus 0.1 Å, and hollows of different stacking aren't told apart.", "search": "The learned potential PET-MAD began 36 scans and 80 guesses with the bonds half made, and refined the lowest. Another learned potential climbed from 32 copies of the lowest tops. DFT tried 3 of the lowest paths, and a lower one may exist. Moves between sites and conformers are taken to be faster than the step. One calculator jumped between all these structures, which is the likely cause of any warning on its trajectory's energy.", "known_errors": ["Against 15 barriers of small molecules on Ru, Rh, Ir and NiAl, derived from measurements (three are those of functionals that match molecular beams, one of them RPBE), the mean absolute error was 0.41 eV (46% of the mean size) in rev-vdW-DF2, 0.50 (55%) in r²SCAN+rVV10, 0.35 (39%) in optB88-vdW and 0.16 (18%) in RPBE. On average rev-vdW-DF2 put the 7 from the gas 0.56 eV (77%) too low, the 5 splittings on the surface 0.29 eV (31%) too low and the 3 recombinations 0.28 eV (22%) too high. In rev-vdW-DF2, 29 differences between them of over 0.2 eV (0.87 on average) were 58% off, and 86% had the right sign. So rev-vdW-DF2 missed our pass mark (0.2 eV and 25%, with differences under 50% off and 85% right in sign). RPBE met it. Trends between faces are barely tested. No measured case had a halogen, a precursor or a large ligand, or was on Mo or a silicide.", "In all 26 whole reactions that were checked against tabulated enthalpies (of metal halides, carbonyls and RuO₄), all four methods put the way from the gaseous precursor to the film too far uphill, by a mean 1.6 to 1.9 eV a molecule (47% to 57% of the mean size). Their spread doesn't show this error, and how it's shared among the steps is unknown.", "A random 162 steps were searched again on PET-MAD alone, about three times as hard and from another seed. In rev-vdW-DF2 its top was over 0.1 eV lower (about 14% of a typical barrier) in 24, and that much higher in 11. Only 10 of the lower ones were converged saddles that lead to the products, and those were at most 0.5 eV lower.", "As a test of the program alone, VASP made r²SCAN+rVV10 single points on the same structures for 1099 steps of smaller fragments without spin. Its barriers differed from our DFT code's by a mean 0.004 eV (0.6% of their mean size), and by at most 0.03."], "outcome": "On the lowest proposed path DFT couldn't converge this step's saddle, so the barrier is only an estimate, which may be too high or too low. The top is no stationary point: DFT relaxed it with its reacting coordinates held where PET-MAD's path was highest, and with springs on any other bond within the adsorbate that was about to part. ", "reaction_energy_eV": {"rev-vdW-DF2": -0.58, "r²SCAN+rVV10": -0.63, "optB88-vdW": -0.52, "RPBE": -0.32, "range": "0.31 eV, 60% of their mean size (0.11 eV without RPBE)", "signs": "agree"}, "in_rev-vdW-DF2": {"apart": {"Al(CH3)2ClI*": "Cl to 1 Sc; I to 1 Sc", "ScI2*": "Sc to 3 Al; I to 1 Sc (×2)", "Al(CH3)ClI*": "Al to 2 Al and 1 Sc; Cl to 1 Sc; I to 1 Al and 1 Sc", "Sc(CH3)I2*": "Sc to 3 Al and 1 Sc; C to 1 Sc; I to 1 Sc (×2)"}, "at_the_top": {"bonds_to_the_slab_Å": {"Cl10–Sc(s)": [2.83], "Sc12–Al(s)": [2.88, 3.04, 3.06], "I13–Sc(s)": [3.01], "I14–Sc(s)": [2.97]}, "own_bonds_Å": {"Al1–C6": 1.94, "Al1–Cl10": 2.16, "Al1–I11": 2.5, "C2–Sc12": 2.19, "Sc12–I13": 2.9, "Sc12–I14": 2.86}, "bader_charge_e": -0.37, "bader_charges_e": {"Al1": 2.17, "C2": -0.5, "C6": -0.75, "Cl10": -0.85, "I11": -0.71, "Sc12": 1.56, "I13": -0.66, "I14": -0.64}, "work_function_eV": {"clean": 4.43, "with_it": 4.17}, "d_band_centre_of_the_bonded_atoms_when_clean_eV": 1.95, "largest_move_of_a_slab_atom_Å": 0.28, "wavenumbers_cm-1": "47i 16 19 21 27 31 37 46 52 70 73 78 82 95 105 116 133 143 151 178 192 198 275 376 391 435 458 651 663 694 1022 1182 1355 1366 1393 1394 2888 2945 2964 3015 3019 3040"}}, "notes_on_the_results": {"doubts": ["The minimum just before the top, with the reactants side by side, lies 0.57 eV below them apart, so the barrier from there is that much higher."]}, "run_times": ["a search for a fragment's poses with the learned potential PET-MAD (75 atoms): 730 s on 16 vCPUs (AMD EPYC).", "a search for a step's saddles with the learned potential PET-MAD (78 atoms): 4,265 s on 16 vCPUs (AMD EPYC).", "rev-vdW-DF2 search for a saddle and its ends in our DFT code, with the learned potential PET-MAD choosing the steps, 2 runs (78 atoms): 249 to 2,775 s each on 16 vCPUs (AMD EPYC).", "rev-vdW-DF2 relaxation of a slab in our DFT code (64 atoms): 17 s on 16 vCPUs (AMD EPYC).", "rev-vdW-DF2 single point on a slab in our DFT code, with a search for lower electronic states, 3 runs (64 to 78 atoms): 16 to 152 s each on 16 vCPUs (AMD EPYC).", "r²SCAN+rVV10 single point on a slab in our DFT code, with a search for lower electronic states, 2 runs (64 to 78 atoms): 87 to 96 s each on 16 vCPUs (AMD EPYC).", "optB88-vdW single point on a slab in our DFT code, with a search for lower electronic states, 2 runs (64 to 78 atoms): 23 to 54 s each on 16 vCPUs (AMD EPYC).", "RPBE single point on a slab in our DFT code, with a search for lower electronic states, 2 runs (64 to 78 atoms): 19 to 27 s each on 16 vCPUs (AMD EPYC).", "searches for saddles and their ends with a learned potential, and not DFT (78 atoms): 29 s on one shared H100.", "rev-vdW-DF2 force constants of an adsorbate by finite differences in our DFT code, 3 runs (78 atoms): 289 to 535 s each on 16 vCPUs (AMD EPYC)."]}